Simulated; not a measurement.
{"formula": "Y4GeSiS2", "space_group": "I-4m2", "property": "optical response and colour of a metal", "method": {"name": "r²SCAN", "program": "dft", "known_error": "In our tests on 21 metals, its reflectance near 633 nm missed the measured one by 4 percentage points in the median, but by 19 to 28 in copper, TiN and AuAl₂, and in an earlier test by 38 in VN."}, "notes": ["The spectrum is that of independent particles, without local fields or spin–orbit coupling. The free electrons' damping isn't calculated, but taken as 0.1 eV. The transitions between bands are smeared by 0.1 eV, and their lifetimes, which would smooth peaks and dips, are left out.", "A reflectance is a flat surface's at normal incidence, and the colour is that of its mirror reflection in daylight. They and ε are means over polarisations. The film is free-standing and has that mean ε, and the sunlight is AM1.5G. The sphere is far smaller than the wavelength, and a value for a range is a mean over photon energy.", "The lowest plasmon is taken as the first energy at which ε₁ rises through zero with an ε₂ under 2, or under 5 if that zero is sharp. The strongest peak of energy loss can lie far higher. Over 8 eV ε₁ often grazes zero, so the plasmon can be many eV wide, and another zero could have counted. Its energy hasn't been tested against measurement."], "structure": {"cell": {"a": 5.714, "c": 11.461}, "sites": [["Y", "4e", 0, 0, 0.2506], ["Y", "4f", 0, 0.5, 0.4996], ["Ge", "2a", 0, 0, 0], ["Si", "2c", 0, 0.5, 0.25], ["S", "2b", 0, 0, 0.5], ["S", "2d", 0, 0.5, 0.75]], "relaxed_in": "r²SCAN", "starting_structure": "a calculated one from the Alexandria database"}, "values": {"unscreened_plasma_energy_of_free_electrons_eV": 2.02, "polarisation_of_plasmon_and_onset": "none, as they are those of the mean ε", "lowest_plasmon_eV": 16.5, "interband_onset_eV": null, "reflectance_percent": {"450 nm": 35, "550 nm": 35, "633 nm": 37, "650 nm": 38}, "permittivity_at_633_nm": {"ε1": 3.7, "ε2": 9.9}, "interband_ε2": {"0.5 eV": 19, "0.75 eV": 17, "1 eV": 16, "1.25 eV": 14, "1.5 eV": 13, "2 eV": 9.4, "3 eV": 8.8, "5 eV": 7.4}, "colour_CIELAB": {"L*": 66, "a*": 1, "b*": 0, "C*": 1}, "sunlight_absorbed_by_an_opaque_piece_percent": 60, "daylight_through_a_10_nm_film_percent": 43, "width_of_hyperbolic_range_eV": 0.0, "absorption_of_a_small_sphere_in_water_um2_per_um3": {"400 to 700 nm": 16, "700 to 1350 nm": 7.0}, "mean_interband_ε2_from_800_to_2500_nm": 16}, "ground_state": {"method": "r²SCAN", "program": "dft", "energy_above_hull_meV_per_atom": 10, "magnetic_order": "none"}, "notes_on_the_results": {"notes": ["The mean ε₁ first rises through zero at 0.40 eV, but with an ε₂ of 24 that is too damped to count as a plasmon. The lowest zero that is sharp, or has little loss, is the plasmon at 16.50 eV.", "The mean ε₂ of the transitions between bands is already over 1 at 0.3 eV, the lowest energy that is looked at, so no onset is given. A clear window, in which it stays under 1 just above the plasmon, is looked for only where the plasmon lies under 5 eV.", "At 633 nm, depending on the polarisation, it reflects 38% across c and 35% along c, a contrast of 3 points.", "The absorption of a small sphere of it in water has no strong, clear peak between 0.5 and 5 eV, but rises to 47 μm² per μm³ by 5 eV. The sphere's plasmon needs ε₁ near −3.5 and a small ε₂.", "From 6.44 eV to 7.02 eV, ε₁ is negative for one polarisation and positive for another. But to count as hyperbolic it has to be larger in size than ε₂ in both, and no such range is 0.05 eV wide. Within that stretch it comes nearest at 6.84 eV, where ε is 0.47 + 5.8i across c and −0.72 + 6.5i along c."]}, "run_times": {"this_property": ["r²SCAN single point with independent-particle optics (8 atoms, 392 k-points, 196-point k-mesh for the optics, 111 bands, k·p interpolation between the k-points): 60 s on 4 vCPUs (AMD EPYC)."]}}